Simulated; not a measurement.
{"formula": "AcAlSeO6", "space_group": "P312", "property": "relaxed structure and formation energy", "method": {"name": "r²SCAN", "program": "dft", "known_error": "On oxides and halides in our tests, it missed measured formation enthalpies by 0.07 eV per atom and volumes by 1% on average."}, "notes": ["A learned potential took the relaxation's first steps, and DFT finished it. No distortion of lower symmetry was looked for, except any that an order of spins or orbitals brings, so the crystal may be unstable against one.", "The values with spin–orbit coupling rest on a further run, with no atom moved. All the others leave it out.", "The hull is built from a list of measured and predicted phases of these elements, in the same method. Most of those were relaxed by a learned potential and then loosely by DFT, which in a few left the potential's cell as it was.", "The formation energy is relative to fcc Al, fcc Ac, trigonal Se and O₂ molecules.", "Our list of phases has no other structure of this formula, so none was compared.", "Actinium has no stable isotope, so this crystal is radioactive.", "The gap in r²SCAN is typically 20 to 30% too narrow, by our tests."], "values": {"formation_energy_eV_per_atom": -2.353, "energy_above_hull_meV_per_atom": 48, "cohesive_energy_eV_per_atom": 5.32, "band_gap_eV": 3.35, "gap_is_direct": false, "least_direct_gap_eV": 3.58, "density_g_per_cm3": 6.26, "volume_Å3_per_atom": 12.64, "magnetic_order": "none", "formation_energy_with_spin_orbit_eV_per_atom": -2.35, "band_gap_with_spin_orbit_eV": 3.28, "least_direct_gap_with_spin_orbit_eV": 3.5, "dimensions_of_bonding": 3, "is_polar": false, "nearest_neighbours_Å": {"Se–O": 1.81, "Al–O": 1.9, "Ac–O": 2.52}, "neighbours": {"Al": "6 O at 1.90 Å [AlO₆ octahedron, angles 77 to 99°]", "Ac": "6 O at 2.52 Å [AcO₆ octahedron, angles 81 to 100°]", "Se": "6 O at 1.81 Å [SeO₆ octahedron, angles 82 to 99°]", "O": "1 Se at 1.81 Å, 1 Al at 1.90 Å (Se–O–Al 101°) and 1 Ac at 2.52 Å"}, "shortest_distances_of_other_pairs_Å": {"Al–Ac": 3.92}, "lowest_mixture_of_other_formulas": [{"formula": "Ac2(SeO4)3", "space_group": "C2/c", "share_of_atoms": 0.472, "formation_energy_eV_per_atom": -1.775, "structure_is_by_analogy": true}, {"formula": "Al2O3", "space_group": "R-3c", "share_of_atoms": 0.278, "formation_energy_eV_per_atom": -3.308, "structure_is_from": "the Materials Project"}, {"formula": "Ac2O2(SeO4)", "space_group": "C2/c", "share_of_atoms": 0.25, "formation_energy_eV_per_atom": -2.577, "structure_is_by_analogy": true}], "energy_above_that_mixture_meV_per_atom": 48}, "structure": {"cell": {"a": 4.936, "c": 5.391}, "sites": [["Al", "1a", 0, 0, 0], ["Ac", "1d", "1/3", "2/3", 0.5], ["Se", "1e", "2/3", "1/3", 0], ["O", "6l", 0.3474, 0.0587, 0.1923]], "relaxed_in": "r²SCAN", "before_relaxation": {"source": "a calculated one from the Alexandria database", "space_group": "P312", "cell": {"a": 4.993, "c": 5.404}, "sites": [["Al", "1a", 0, 0, 0], ["Ac", "1d", "1/3", "2/3", 0.5], ["Se", "1e", "2/3", "1/3", 0], ["O", "6l", 0.3456, 0.0575, 0.1949]]}}, "notes_on_the_results": {"notes": ["Through its 6 O, Al shares edges with 3 Se, and corners with 6 Ac. Through its 6 O, Ac shares corners with 6 Al and 6 Se. Through its 6 O, Se shares edges with 3 Al, and corners with 6 Ac.", "No moments survive from a start with parallel spins.", "The band gap is indirect, from a point near k = (0.22, 0.05, 0.03) to Γ. The least direct gap lies at Γ. Here k is in the reciprocal axes of the conventional cell."]}, "run_times": {"relaxation_and_ground_state": ["The learned potential PET-MAD, first guess at the structure, which DFT may not use (9 atoms): 10 s on 4 vCPUs (AMD EPYC).", "r²SCAN single point, 3 runs (9 atoms): from 7 s (4×4×4 k-mesh) to 32 s (96 k-points, spin-polarised) on 4 vCPUs (Intel Xeon), summing to 70 s.", "r²SCAN relaxation (9 atoms, 96 k-points, 6 steps): 53 s on 4 vCPUs (Intel Xeon).", "r²SCAN single point with band energies, 3 runs (9 atoms, 96 k-points): from 13 s (bands at 15 k-points) to 39 s (bands at 96 k-points) on 4 vCPUs (Intel Xeon), summing to 72 s.", "r²SCAN+SOC single point with band energies (9 atoms, 4×4×4 k-mesh, bands at 11 k-points): 47 s on 4 vCPUs (Intel Xeon).", "Together these used 17 vCPU-minutes."]}}